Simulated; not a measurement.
{"formula": "BaSn2S4", "space_group": "Pnma", "property": "surface energy and band edges", "of": {"face": "(1 0 0)", "terminations": ["half a plane of SnS, with S at 0.23 Å beneath it as cut", "half a plane of SnS, with 2 S at 1.15 Å beneath it as cut"]}, "method": {"name": "r²SCAN+rVV10 on a slab", "program": "dft"}, "notes": ["The cut leaves half of one plane on each side, and a face that ends in a whole plane can have very different values.", "The cut breaks 7.7 Sn–S (2.41 to 2.96 Å) and 2.6 Ba–S (3.11 to 3.20 Å) bonds per nm², for the two new faces together.", "The slab's two sides differ, so its energy and stress are their means, and any pair of numbers is in the order of the terminations.", "The slab is bare and stoichiometric. A learned potential (PET-OMat) chose its cut and starting positions, from which r²SCAN+rVV10 relaxed it, with its middle held.", "The values leave out spin–orbit coupling.", "The remaining notes are on the crystal's structure and ground state.", "The gap in r²SCAN+rVV10 is typically 20 to 30% too narrow, by our tests."], "caution": "Some of these results are doubtful; see the notes after them.", "structure": {"cell": {"a": 14.942, "b": 8.839, "c": 6.649}, "sites": [["Ba", "4c", 0.2287, 0.25, 0.4689], ["Sn", "4a", 0, 0, 0], ["Sn", "4c", 0.419, 0.25, 0.9047], ["S", "4c", 0.0642, 0.25, 0.7548], ["S", "4c", 0.4219, 0.25, 0.2621], ["S", "8d", 0.1563, 0.5375, 0.2546]], "relaxed_in": "r²SCAN+rVV10", "starting_structure": "a calculated one from the Alexandria database", "slab": {"atoms": 112, "thickness_A": 29.9, "surface_cell": {"a": 6.65, "b": 17.68, "gamma": 90.0}}}, "values": {"mean_surface_energy_J_per_m2": null, "ionisation_energy_eV": null, "electron_affinity_eV": null}, "ground_state": {"method": "r²SCAN+rVV10", "program": "dft", "energy_above_hull_meV_per_atom": 102, "magnetic_order": "none"}, "notes_on_the_results": {"notes": ["More than 3.5 Å below the face, neighbouring atoms move 0.5 Å against each other as the slab relaxes, so it may no longer be a piece of this crystal. So its figures are unreliable, and none is given as a value."], "on_the_method": {"known_error": "None applies, since it gives no value."}}, "run_times": {"this_property": ["The learned potential PET-OMat, first guess at the structure, which DFT may not use (28 atoms): 15 s on 4 vCPUs (AMD EPYC).", "The learned potential PET-OMat, screening and relaxations of candidate slabs, 3 runs (at most 128 atoms): from 91 s (1 face) to 10 min (13 faces) on 16 vCPUs (Intel Xeon), summing to 14 min.", "r²SCAN+rVV10 relaxation in a fixed cell, 12 runs (cell with vacuum): from 23 s (56 atoms, 2 k-points, 6 steps) to 9.8 min (168 atoms, 4 k-points, 10 steps) on 16 vCPUs, summing to 41 min.", "r²SCAN+rVV10 single point, 23 runs: from 13 s (28 atoms, 24 k-points) to 9.3 min (112 atoms, 36 k-points, cell with vacuum) on 16 vCPUs, summing to 48 min.", "r²SCAN+rVV10 single point, 2 runs (28 atoms, 4 k-points, cell with vacuum): 2.1 to 2.7 min each on 4 vCPUs (Intel Xeon).", "r²SCAN+rVV10 single point with band energies, 7 runs: from 17 s (28 atoms, 18 k-points, bands at 1 k-point) to 21 min (168 atoms, 4 k-points, bands at 12 k-points, cell with vacuum) on 16 vCPUs, summing to 40 min.", "r²SCAN+rVV10 single point with band energies (28 atoms, 8 k-points, bands at 1 k-point): 37 s on 4 vCPUs (Intel Xeon).", "HSE06 single point with band energies (28 atoms, 8 k-points, bands at 2 k-points): 35 s on 32 vCPUs (Intel Xeon).", "HSE06 single point, 3 runs (cell with vacuum): from 56 s (28 atoms, 4 k-points) to 1.9 min (56 atoms, 2 k-points) on 16 vCPUs (Intel Xeon), summing to 3.8 min.", "Together these used 40 vCPU-hours.", "These runs were for 6 cuts of its faces together."]}}